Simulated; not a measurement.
{"formula": "BaCa2Zn3", "space_group": "P4/mmm", "property": "electric field gradients and quadrupole couplings", "method": {"name": "r²SCAN", "program": "dft", "known_error": "In our tests on 74 crystals, 83 quadrupole couplings of various elements lay typically 10% from the measured ones, and within 25% four times in five, though small ones can be far off."}, "notes": ["The gradients are for atoms at rest. Vzz is the tensor's principal value of largest size. A coupling is the size of eQVzz/h, for the isotope's tabulated quadrupole moment Q (Stone, IAEA, INDC(NDS)-0833, 2021). A site's number counts its element's sites in the structure's order."], "caution": "Some of these results are doubtful; see the notes after them.", "values": {"sites": {"Ba": {"Vzz_1e21_V_per_m2": -8.52, "asymmetry": 0.0, "isotope": "137Ba", "quadrupole_coupling_size_MHz": 48.6, "highest_NQR_line_MHz": 24.3}, "Ca": {"Vzz_1e21_V_per_m2": 1.39, "asymmetry": 0.0, "isotope": "43Ca", "quadrupole_coupling_size_MHz": 1.37, "highest_NQR_line_MHz": 0.294}, "Zn1": {"Vzz_1e21_V_per_m2": -2.01, "asymmetry": 0.0, "Vzz_axis": "along c (towards a neighbouring Zn)", "isotope": "67Zn", "quadrupole_coupling_size_MHz": 5.93, "highest_NQR_line_MHz": 1.78}, "Zn2": {"Vzz_1e21_V_per_m2": -0.6, "asymmetry": 0.0, "Vzz_axis": "along c (towards a neighbouring Zn)", "isotope": "67Zn", "quadrupole_coupling_size_MHz": 1.78, "highest_NQR_line_MHz": 0.535}}}, "structure": {"cell": {"a": 3.804, "c": 11.253}, "sites": [["Ba", "1a", 0, 0, 0], ["Ca", "2g", 0, 0, 0.3442], ["Zn", "1d", 0.5, 0.5, 0.5], ["Zn", "2h", 0.5, 0.5, 0.2046]], "relaxed_in": "r²SCAN", "starting_structure": "a calculated one from the Alexandria database"}, "ground_state": {"method": "r²SCAN", "program": "dft", "energy_above_hull_meV_per_atom": 53, "magnetic_order": "none"}, "notes_on_the_results": {"notes": ["At Zn2, a coarser mesh of k-points changes the gradient by 5%.", "At Ba and Ca, a coarser mesh of k-points may change the gradient by up to a quarter, or by 0.04 × 10²¹ V/m² where it is small."]}, "run_times": {"this_property": ["r²SCAN single point with electric field gradients (6 atoms, 2,250 k-points): 11 s on 16 vCPUs (AMD EPYC).", "r²SCAN single point with electric field gradients (6 atoms, 1,152 k-points): 22 s on 4 vCPUs (AMD EPYC).", "Together these used 4.4 vCPU-minutes."]}}